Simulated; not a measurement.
{"formula": "LaVO4", "space_group": "I4_1/a", "property": "band gap", "method": {"name": "HSE06, without phonons or spin–orbit coupling, but for the values that name the coupling", "program": "dft"}, "notes": ["HSE06's band edges were sought on its k-mesh, at points where the ground state's bands lie at or near their edges, and where its own levels pointed to a narrower gap. So a place that symmetry doesn't fix is usually taken from those bands, and is only rough.", "Coordinates of k are in the reciprocal axes of the conventional cell."], "caution": "The crystal's structure or ground state is in some doubt; see the notes after the results.", "structure": {"origin_choice": 2, "cell": {"a": 5.199, "c": 11.951}, "sites": [["La", "4a", 0, 0.25, 0.125], ["V", "4b", 0, 0.25, 0.625], ["O", "16f", 0.1269, 0.0022, 0.7025]], "relaxed_in": "r²SCAN", "starting_structure": "a calculated one from the Alexandria database"}, "values": {"band_gap_eV": 4.68, "gap_type": "indirect", "valence_top_at": "Γ", "conduction_bottom_at": "near k = (0, 0, 0.89)", "least_direct_gap_eV": 4.81, "least_direct_gap_at": "near k = (0, 0, 0.51)", "band_gap_with_spin_orbit_eV": 4.68}, "measured": ["Measured on LaVO4 (monoclinic monazite, P21/c): band gap 3.4 eV (powder, 300 K, diffuse reflectance).", "Measured on LaVO4 (monoclinic monazite, P21/c): band gap 3.5 eV (powder)."], "ground_state": {"method": "r²SCAN", "program": "dft", "energy_above_hull_meV_per_atom": 18, "band_gap_eV": 3.51, "magnetic_order": "none"}, "notes_on_the_results": {"notes": ["Spin–orbit coupling doesn't change the gap in r²SCAN on this structure, and so is taken not to change HSE06's.", "The remaining notes are on the crystal's structure and ground state.", "The crystal lies 18 meV per atom above another structure of this formula, one from the Materials Project in space group I4_1/amd.", "Another structure of this formula, a measured one (COD 2300278) in space group P2_1/c, lies 8 meV per atom below the crystal."], "on_the_method": {"known_error": "In our tests on 35 oxides of early transition metals to which it gave over 4 eV, HSE06's gap was always wider than the measured one, mostly an edge of absorption, by 1.0 eV on average."}}, "run_times": {"this_property": ["HSE06 single point with band energies (12 atoms, 32 k-points, bands at 7 k-points): 19 s on 16 vCPUs (AMD EPYC).", "r²SCAN+SOC single point with band energies (12 atoms, 75 k-points, with a search for the band edges over many further k-points): 18 s on 16 vCPUs (AMD EPYC).", "Together these used 9.9 vCPU-minutes.", "Of these, the runs added for a study of the band edges with spin–orbit coupling (methods run: r²SCAN+SOC) used 4.8 vCPU-minutes.", "A calculation may also rest on runs that weren't added for it."]}}